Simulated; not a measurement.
{"material": "amorphous Ti₆₉Nb₁₉Hf₁₂ oxide", "nominal_atomic_percent": {"Hf": 3.88, "Nb": 6.14, "O": 67.69, "Ti": 22.29}, "how_its_cells_were_made": "The learned potential PET-MAD-S 1.6 cooled 6 melts of about 98 atoms (starting temperature 2900 to 3200 K) at 64 to 70 K/ps, with its pressure corrected to DFT's, to 45% of their starting temperature, and then to 300 K in a few ps. VASP, in r²SCAN+rVV10 without spin, then relaxed each glass's atoms and volume at 0 K. Springs kept the hot anions from pairing. So fast a quench leaves more disorder than a real glass has, and the composition may really crystallise or unmix.", "cell": "Number 5 of 6. One cell's values scatter about the glass's.", "atoms_in_the_cell": {"Hf": 4, "Nb": 6, "O": 67, "Ti": 22}, "structure": {"method": "A learned potential's quench, last relaxed in r²SCAN+rVV10 by our DFT code.", "cubic_cell_side_angstrom": 10.497, "positions_angstrom": {"Hf": [[0.93, 5.99, 2.74], [3.16, 0.63, 4.58], [0.06, 9.93, 2.55], [6.86, 4.04, 4.2]], "Nb": [[6.95, 1.79, 1.5], [5.06, 2.5, 7.25], [1.47, 10.0, 9.92], [8.98, 7.96, 0.46], [7.17, 4.68, 7.96], [0.06, 1.28, 6.79]], "O": [[8.95, 8.7, 2.26], [3.16, 3.12, 0.99], [0.7, 10.16, 8.17], [3.17, 9.68, 8.7], [2.13, 7.6, 7.22], [3.71, 9.55, 5.98], [4.13, 7.37, 2.23], [2.01, 7.8, 9.88], [0.52, 4.95, 8.54], [3.27, 5.41, 6.21], [0.78, 2.77, 7.66], [2.76, 5.07, 3.17], [4.91, 7.82, 7.7], [7.18, 7.3, 0.23], [1.38, 5.28, 0.85], [6.94, 5.61, 2.58], [3.07, 2.31, 3.54], [8.38, 8.5, 4.72], [1.7, 1.21, 10.32], [4.14, 9.86, 3.32], [1.18, 7.96, 2.07], [0.56, 3.77, 2.7], [4.6, 1.58, 5.76], [6.58, 1.5, 7.85], [7.83, 0.95, 10.47], [7.19, 6.46, 8.19], [6.19, 3.84, 6.33], [5.45, 0.28, 1.22], [4.39, 1.75, 9.32], [2.12, 7.13, 4.33], [5.39, 4.21, 8.65], [3.24, 3.15, 7.49], [10.39, 9.61, 0.43], [6.57, 8.0, 2.66], [8.26, 9.04, 9.27], [0.8, 5.09, 5.95], [4.92, 4.67, 4.13], [7.49, 2.11, 4.84], [9.64, 6.92, 6.67], [3.04, 9.71, 0.8], [5.05, 7.3, 4.98], [8.87, 0.09, 6.46], [0.46, 8.91, 5.87], [6.11, 2.95, 0.27], [7.06, 8.75, 7.06], [6.19, 9.93, 4.81], [4.9, 7.42, 10.12], [8.12, 4.05, 9.42], [5.89, 9.89, 9.23], [1.8, 0.66, 6.11], [10.47, 3.15, 10.47], [7.29, 0.35, 2.85], [5.78, 2.82, 2.8], [10.03, 6.99, 9.84], [8.81, 4.17, 7.02], [4.82, 5.01, 1.06], [8.45, 2.6, 2.18], [0.47, 1.41, 2.09], [10.09, 6.53, 4.19], [9.26, 1.62, 8.37], [10.39, 2.28, 5.28], [1.78, 9.96, 3.53], [8.99, 4.06, 4.15], [7.69, 5.89, 4.98], [9.33, 6.39, 1.82], [2.91, 5.59, 8.88], [9.5, 0.5, 3.84]], "Ti": [[4.48, 0.13, 10.09], [1.25, 2.82, 1.16], [7.85, 0.42, 4.78], [2.17, 9.46, 7.04], [8.87, 8.57, 6.37], [3.54, 7.35, 8.88], [8.23, 6.92, 3.31], [5.4, 8.64, 6.04], [0.93, 7.17, 5.8], [6.49, 8.07, 8.95], [7.78, 0.41, 8.79], [5.7, 6.62, 1.46], [9.42, 5.18, 5.57], [5.91, 9.66, 2.88], [9.8, 3.43, 8.84], [3.97, 3.66, 2.77], [9.88, 2.49, 3.44], [1.17, 6.11, 9.83], [2.88, 8.7, 2.36], [3.71, 6.03, 4.63], [4.6, 3.66, 10.27], [2.05, 4.48, 7.35]]}}, "density": {"method": "The volume that VASP's r²SCAN+rVV10 gave after the learned potential's quench.", "known_error": "It was 4% from the measured density (root mean square) in 45 oxide glasses and dense films.", "g_per_cm3": 4.88}, "thermal_conductivity": {"method": "Calculated by the harmonic theory of Allen and Feldman, in r²SCAN+rVV10 without spin, by our plane-wave PAW DFT code. That relaxed the cell's atoms again at its volume, to 0.003 eV/Å, and found its force constants by perturbation theory, at 500 eV and Γ. They were interpolated to 4×4×4 wavevectors, with the long-ranged forces of the Born charges. A mode's diffusivity sums its couplings to the others by the heat flux, and we gave that sum's delta function a Gaussian's standard deviation of 1.2 meV, which is four spacings of the lower half of the modes. The modes have Bose–Einstein statistics, and the structure is frozen at every temperature. Anharmonicity, the long free paths of sound waves, any electrons' heat and a film's interfaces are left out.", "known_error": "It usually reads low, and it failed its check on films. For about 55 bulk oxide glasses at room temperature, it gave a median 0.8 of the measured value, and 0.65 to 1.1 for eight in ten. About a quarter of those were measured as diffusivities, which we multiplied by our own heat capacities. For 19 oxide and nitride films the median was 0.8 too, but that range was 0.5 to 1.6, and it predicted the changes between one laboratory's films no better than assuming none. In–Zn and In–Ga–Zn oxides read 0.45 to 0.75, and no oxide of Hf or Zr could be checked. Other temperatures are nearly unchecked, and the cold values can be much lower still, as Si₃N₄'s was at 100 K.", "at_300_k_w_per_m_k": 1.09, "along_x_y_and_z_at_300_k_w_per_m_k": [1.15, 1.03, 1.08], "by_temperature_w_per_m_k": {"100 K": 0.481, "150 K": 0.709, "200 K": 0.878, "250 K": 0.999, "300 K": 1.09, "400 K": 1.2, "500 K": 1.26, "600 K": 1.3}}, "dielectric_response": {"method": "Perturbation theory in r²SCAN+rVV10 by our DFT code, on a shifted 2×2×2 mesh, with the ions' part from the harmonic modes at Γ. One soft mode can dominate that part in a cell.", "known_error": "These weren't themselves checked against measurements. In 356 oxide cells both constants were a median 2% above those of a method in VASP, whose static constant erred by about 25% against measured oxides. That one was 1.6 to 1.8 times too high for five of nine films with much La or Zr, and only 0.4 to 0.6 of the four highest measured constants, those of Nb₂O₅, SrTa₂O₆, LaLuO₃ and a bismuth borate.", "electronic_dielectric_constant": 5.41, "static_dielectric_constant": 30.3, "mean_born_charges_e": {"Hf": 5.72, "Nb": 6.31, "O": -2.64, "Ti": 5.28}}, "run_times": ["r²SCAN+rVV10 relaxation, perturbation theory with a field and Allen–Feldman sums in our DFT code (99 atoms): 489 s on 16 vCPUs (AMD EPYC)."]}